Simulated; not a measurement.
{"property": "hyperfine couplings of a paramagnetic defect, as ESR and ENDOR would see them", "host": "4H-SiC", "formula": "SiC", "defect": "Mg on a site of Si next to an interstitial O", "symbol": "Mg_Si–O_i", "charge": 1, "spin_S": "1/2", "lies_on": "the quasi-cubic site of Si", "method": "Every coupling is calculated by DFT, and not measured, in the plane-wave PAW program VASP 6.6.1 (a patched build), with the tensors as in Szász, Hornos, Marsman and Gali (Phys. Rev. B 88, 075202). Each is under its method's name: the screened hybrid HSE06; DD-PBE0, an unscreened hybrid with a share of 1/ε∞ = 0.151 of exact exchange (with ε∞ from r²SCAN in our DFT code); the meta-GGA r²SCAN; or the GGA PBEsol. With less exact exchange a trapped carrier tends to spread further. The cell has 160 sites, on r²SCAN's lattice from our DFT code, with the Γ point alone, a cutoff of 405 eV and the PAW files C, Mg_pv, O and Si_GW. The starting structure and the spin came from an earlier search over sites, shapes and spins, in r²SCAN and HSE06 in our DFT code. HSE06 relaxed it at that spin, aiming at forces under 0.05 eV/Å. Each method was then made self-consistent at that one structure and spin, from HSE06's orbitals. To show the one k-point's error, which is probably smaller in the hybrids, PBEsol was also run on a 2×2×2 Monkhorst–Pack mesh. The contact term includes VASP's perturbative term for the core's polarisation at C and O, which VASP finds with a GGA's potential in every method. It leaves out the frozen core's polarisation at Mg and Si. The calculation is scalar-relativistic, with no spin–orbit coupling, and so has no g shift and no orbital term. It has no vibrations either. Nuclear spins, moments and abundances are from EasySpin's table, after Stone (IAEA INDC(NDS)-0658 and 0650).", "lab_check": "For nuclei other than transition-metal guests' own, the method passed its check against 73 measured couplings of 45 centres: HSE06's median error in a coupling's size was 7%, with 65 within 30%. DD-PBE0's was 7%, r²SCAN's 10% and PBEsol's 19%. HSE06's median error in 16 measured quadrupole couplings' sizes was 8%, and 58 of 71 centres had the point group of their source's model. Signs weren't checked, and many of the measured values were read from abstracts or from others' tables. Another 8 measured centres have no finished calculation.", "known_error": "In tests in HSE06 on a few centres, the largest coupling of the atom with the most spin changed by up to 7% in a cell twice as large (5 centres, in SiC, AlN, Si₃N₄ and HfO₂), by up to 3% with a higher cutoff and finer grids (9 centres), and by under 1% when relaxed further (10). In the first two of those tests, weaker couplings changed by up to 11% and 6%. All of those were at the Γ point. For five more centres in smaller cells of InGaZnO₄, In₂O₃ and ZnO, three of them at a mean-value point, the higher cutoff and finer grids changed none by over 4%. In narrower gaps the spin reaches further, and the errors are larger: for Se⁺ in Si, in PBEsol, 512 sites on a mesh changed the nearest Si's coupling by about 20%, and a weaker one by over a factor of two. Each PAW file was tested on a few small radicals or free ions, against all-electron X2C in PySCF in the same functional, with the coupling's operator by our own code. Each isotope below has VASP's error in a for the worst test with s-like spin, and for the worst with pure p or d spin, whose a comes from polarisation alone, where there was such a test. Those errors are percentages of the all-electron HSE06 value, and a positive one lies on the side away from zero. With p or d spin, much of r²SCAN's and PBEsol's difference from HSE06 in a is this error in the core's treatment, so b and the atoms' spins compare the functionals more fairly. The field gradients weren't tested in that way. Quadrupole couplings of B, Zn, Ga, Ge and In may be somewhat off. Searching 61 defects again, with three times the random moves, found a lower state at 7 of their 183 stable charges (4%).", "definitions": "Couplings are for H = S·A·I, with the state's whole spin S, and include the sign of the isotope's magnetic moment. The isotropic part a is the contact term. The axial part b is half of the dipolar principal value of largest size, so an axial tensor has a + 2b along its axis and a − b across it. At g = 2, 28.0 MHz splits a line by 1 mT. Vzz is the electric field gradient's principal value of largest size, and η is |Vxx − Vyy|/|Vzz|. In the methods other than HSE06, b and Vzz are from the principal values whose axes lie nearest to HSE06's. An atom's spin is the net spin, in electrons, of all the space that is nearer to it than to any other atom, so a vacancy's is shared among its neighbours. The parts by angular momentum are those within its PAW sphere, which misses much of a diffuse orbital and can take in some of a neighbour's. Places are in Å from the defect's middle. They and the axes are in the Cartesian frame of the primitive cell below. A small v is a vacancy.", "notes": ["Another state, with S = 3/2, was relaxed too, and in HSE06 lies 0.14 eV above this one."], "structure_in_HSE06": {"in_words": "One O lies 0.77 Å from a 4-fold site of C, with 1 C at 1.31 Å, 1 Si at 1.70 Å and 1 Mg at 1.99 Å. One Mg lies on a 4-fold site of Si, with 1 O at 1.99 Å and 4 C at 2.02 to 2.46 Å. Those two atoms are 1.99 Å apart. Of the host's other atoms, these have drawn apart: Si–C from 1.90 to 2.66 Å.", "atoms_as_element_x_y_z_spin": ["O -0.02 -0.78 -0.61 0.00", "Mg 0.02 0.78 0.61 0.06", "C 0.00 -1.67 0.35 -0.05", "Si 0.01 -1.18 -2.26 0.00", "C 1.74 1.53 -0.13 0.08", "C 0.00 0.44 2.65 0.06", "C -1.78 1.55 -0.15 0.54", "C 0.02 0.61 -2.67 0.02", "Si -1.69 -2.29 0.76 0.00"]}, "spin_on_all_atoms_by_element": {"HSE06": {"C": 0.91, "Mg": 0.06, "O": 0.0, "Si": 0.03}, "DD-PBE0": {"C": 0.9, "Mg": 0.06, "O": 0.0, "Si": 0.04}, "r²SCAN": {"C": 0.93, "Mg": 0.06, "O": -0.01, "Si": 0.02}, "PBEsol": {"C": 0.88, "Mg": 0.05, "O": 0.0, "Si": 0.07}, "PBEsol on the mesh": {"C": 0.87, "Mg": 0.05, "O": 0.01, "Si": 0.07}}, "isotopes": {"²⁵Mg": {"I": "5/2", "γ/2π_MHz/T": -2.608, "Q_barn": 0.199, "natural_abundance_percent": 10.0, "tests_on_radicals": {"with s-like spin": {"all_electron_a_in_HSE06_MHz": -177, "VASP's_error_percent": {"HSE06": 0, "r²SCAN": -6, "PBEsol": 0}}, "VASP's_error_in_b_in_HSE06_percent": 1}}, "¹⁷O": {"I": "5/2", "γ/2π_MHz/T": -5.774, "Q_barn": -0.0256, "natural_abundance_percent": 0.038, "tests_on_radicals": {"with s-like spin": {"all_electron_a_in_HSE06_MHz": -275, "VASP's_error_percent": {"HSE06": 3, "r²SCAN": 15, "PBEsol": 6}}, "with pure p spin": {"all_electron_a_in_HSE06_MHz": -58.8, "VASP's_error_percent": {"HSE06": 5, "r²SCAN": 69, "PBEsol": 19}}, "VASP's_error_in_b_in_HSE06_percent": 2}}, "¹³C": {"I": "1/2", "γ/2π_MHz/T": 10.708, "natural_abundance_percent": 1.07, "tests_on_radicals": {"with s-like spin": {"all_electron_a_in_HSE06_MHz": 288, "VASP's_error_percent": {"HSE06": 1, "r²SCAN": 9, "PBEsol": 5}}, "with pure p spin": {"all_electron_a_in_HSE06_MHz": 83.2, "VASP's_error_percent": {"HSE06": 5, "r²SCAN": 40, "PBEsol": 19}}, "VASP's_error_in_b_in_HSE06_percent": 3}}, "²⁹Si": {"I": "1/2", "γ/2π_MHz/T": -8.465, "natural_abundance_percent": 4.6832, "tests_on_radicals": {"with s-like spin": {"all_electron_a_in_HSE06_MHz": -416, "VASP's_error_percent": {"HSE06": 1, "r²SCAN": -5, "PBEsol": 2}}, "with pure p spin": {"all_electron_a_in_HSE06_MHz": -145, "VASP's_error_percent": {"HSE06": 3, "r²SCAN": -15, "PBEsol": 8}}, "VASP's_error_in_b_in_HSE06_percent": -1}}}, "about_the_shells": "No symmetry was imposed on the runs. The approximate point group has those of the crystal's operations that keep the nearby atoms within 0.07 Å (0.2 Å in a flexible network, if its bonds match), and the main spins and their couplings within 15%, in HSE06 or on a mesh if one was run. Spins and tensors are averaged over it, since the supercell and its k-point often have less symmetry than the defect. Where they split like nuclei by more than that, the group found is too low. A shell is the nuclei of one element that lie about as far from the defect's middle and whose principal values match within about 5% of the largest, by symmetry or by chance. Its values are their mean, and its place, neighbours and axis are those of one of them. Only the defect's own atoms, those with the most spin and the most strongly coupled are given, and none that lies nearly as close to the defect's image in the next cell. The values are for one frozen structure, whose spin can be gathered on fewer atoms than ESR finds. A real centre that hops or tunnels between like distortions shows their average, and one on another of the host's sites may differ.", "approximate_point_group": "C1", "shells": [{"nucleus": "²⁵Mg", "count": 1, "role": "the defect's own", "place_Å": "0.02 0.78 0.61", "from_the_nearest_atom_with_the_most_spin_Å": 2.1, "neighbours": "1 O at 1.99 Å and 4 C at 2.02 to 2.46 Å", "spin_on_each_atom": {"HSE06": 0.058, "DD-PBE0": 0.055, "r²SCAN": 0.057, "PBEsol": 0.047, "PBEsol on the mesh": 0.05}, "spin_in_its_sphere_in_HSE06": {"s": -0.002, "p": 0.022, "d": 0.007}, "isotropic_a_MHz": {"HSE06": 4.75, "DD-PBE0": 6.0, "r²SCAN": 5.3, "PBEsol": 2.9, "PBEsol on the mesh": 3.71}, "axial_b_MHz": {"HSE06": -4.18, "DD-PBE0": -3.96, "r²SCAN": -3.75, "PBEsol": -3.19, "PBEsol on the mesh": -3.39}, "principal_values_in_HSE06_MHz": [9.22, 8.65, -3.61], "axis_of_b_in_HSE06": "0.92 -0.21 0.32", "quadrupole_coupling_eQVzz/h_MHz": {"HSE06": -19.2, "DD-PBE0": -17.9, "r²SCAN": -17.2, "PBEsol": -15.1, "PBEsol on the mesh": -15.1}, "η_in_HSE06": 0.85}, {"nucleus": "¹⁷O", "count": 1, "role": "the defect's own", "caution": "Some of these results are doubtful; see the notes after them.", "place_Å": "-0.02 -0.78 -0.61", "from_the_nearest_atom_with_the_most_spin_Å": 2.96, "neighbours": "1 C at 1.31 Å, 1 Si at 1.70 Å and 1 Mg at 1.99 Å", "spin_on_each_atom": {"HSE06": 0.001, "DD-PBE0": 0.0, "r²SCAN": -0.012, "PBEsol": 0.002, "PBEsol on the mesh": 0.009}, "spin_in_its_sphere_in_HSE06": {"p": 0.001}, "isotropic_a_MHz": {"HSE06": -0.79, "DD-PBE0": -0.72, "r²SCAN": 4.57, "PBEsol": -0.98, "PBEsol on the mesh": -0.9}, "core's_part_of_a_in_HSE06_MHz": 0.1, "axial_b_MHz": {"HSE06": -1.12, "DD-PBE0": -1.11, "r²SCAN": -2.02, "PBEsol": -0.62, "PBEsol on the mesh": -2.17}, "principal_values_in_HSE06_MHz": [-3.03, 1.39, -0.73], "quadrupole_coupling_eQVzz/h_MHz": {"HSE06": 9.58, "DD-PBE0": 9.34, "r²SCAN": 9.09, "PBEsol": 8.72, "PBEsol on the mesh": 8.59}, "η_in_HSE06": 0.44, "notes_on_the_results": {"caution": ["Between the one k-point and the mesh, PBEsol differs by over a third in this shell's largest hyperfine coupling, so every method is rough there."]}}, {"nucleus": "¹³C", "count": 1, "role": "the one with the most spin in HSE06", "place_Å": "-1.78 1.55 -0.15", "neighbours": "3 Si at 1.86 to 1.87 Å and 1 Mg at 2.10 Å", "spin_on_each_atom": {"HSE06": 0.542, "DD-PBE0": 0.486, "r²SCAN": 0.488, "PBEsol": 0.349, "PBEsol on the mesh": 0.339}, "spin_in_its_sphere_in_HSE06": {"s": 0.017, "p": 0.291}, "isotropic_a_MHz": {"HSE06": 49.3, "DD-PBE0": 39.9, "r²SCAN": 77.8, "PBEsol": 27.0, "PBEsol on the mesh": 25.1}, "core's_part_of_a_in_HSE06_MHz": -59.5, "axial_b_MHz": {"HSE06": 51.6, "DD-PBE0": 46.7, "r²SCAN": 48.1, "PBEsol": 32.9, "PBEsol on the mesh": 32.0}, "principal_values_in_HSE06_MHz": [153, -2.5, -2.27], "axis_of_b_in_HSE06": "0.83 -0.47 0.30"}, {"nucleus": "²⁹Si", "count": 1, "place_Å": "-1.53 3.24 0.61", "from_the_nearest_atom_with_the_most_spin_Å": 1.86, "neighbours": "4 C at 1.86 to 1.88 Å", "spin_on_each_atom": {"HSE06": 0.001, "DD-PBE0": 0.003, "r²SCAN": -0.001, "PBEsol": 0.006, "PBEsol on the mesh": 0.006}, "spin_in_its_sphere_in_HSE06": {"s": -0.003, "p": -0.006, "d": 0.01}, "isotropic_a_MHz": {"HSE06": 30.0, "DD-PBE0": 25.6, "r²SCAN": 26.4, "PBEsol": 16.3, "PBEsol on the mesh": 15.1}, "axial_b_MHz": {"HSE06": 0.66, "DD-PBE0": 0.56, "r²SCAN": 0.79, "PBEsol": 0.43, "PBEsol on the mesh": 0.41}, "principal_values_in_HSE06_MHz": [31.3, 30.0, 28.8]}, {"nucleus": "²⁹Si", "count": 1, "place_Å": "-3.10 0.49 0.62", "from_the_nearest_atom_with_the_most_spin_Å": 1.86, "neighbours": "4 C at 1.86 to 1.88 Å", "spin_on_each_atom": {"HSE06": 0.002, "DD-PBE0": 0.004, "r²SCAN": 0.001, "PBEsol": 0.008, "PBEsol on the mesh": 0.008}, "spin_in_its_sphere_in_HSE06": {"s": -0.003, "p": -0.007, "d": 0.009}, "isotropic_a_MHz": {"HSE06": 29.3, "DD-PBE0": 25.1, "r²SCAN": 26.0, "PBEsol": 16.2, "PBEsol on the mesh": 15.1}, "axial_b_MHz": {"HSE06": 0.56, "DD-PBE0": 0.5, "r²SCAN": 0.7, "PBEsol": 0.28, "PBEsol on the mesh": 0.29}, "principal_values_in_HSE06_MHz": [30.5, 29.1, 28.5], "axis_of_b_in_HSE06": "-0.41 0.77 -0.49"}, {"nucleus": "²⁹Si", "count": 1, "place_Å": "-1.55 1.44 -2.00", "from_the_nearest_atom_with_the_most_spin_Å": 1.87, "neighbours": "4 C at 1.86 to 1.90 Å", "spin_on_each_atom": {"HSE06": 0.004, "DD-PBE0": 0.005, "r²SCAN": 0.002, "PBEsol": 0.008, "PBEsol on the mesh": 0.007}, "spin_in_its_sphere_in_HSE06": {"s": -0.003, "p": -0.008, "d": 0.01}, "isotropic_a_MHz": {"HSE06": 28.6, "DD-PBE0": 24.7, "r²SCAN": 26.4, "PBEsol": 15.8, "PBEsol on the mesh": 14.6}, "axial_b_MHz": {"HSE06": 0.64, "DD-PBE0": 0.48, "r²SCAN": 0.51, "PBEsol": 0.17, "PBEsol on the mesh": 0.15}, "principal_values_in_HSE06_MHz": [29.9, 28.4, 27.6], "axis_of_b_in_HSE06": "0.79 -0.46 0.40"}, {"nucleus": "¹³C", "count": 1, "place_Å": "-3.08 4.09 -0.03", "from_the_nearest_atom_with_the_most_spin_Å": 2.85, "neighbours": "4 Si at 1.87 to 1.90 Å", "spin_on_each_atom": {"HSE06": 0.066, "DD-PBE0": 0.065, "r²SCAN": 0.064, "PBEsol": 0.058, "PBEsol on the mesh": 0.054}, "spin_in_its_sphere_in_HSE06": {"s": 0.003, "p": 0.04}, "isotropic_a_MHz": {"HSE06": 14.2, "DD-PBE0": 11.7, "r²SCAN": 16.1, "PBEsol": 7.6, "PBEsol on the mesh": 9.03}, "core's_part_of_a_in_HSE06_MHz": -8.07, "axial_b_MHz": {"HSE06": 7.44, "DD-PBE0": 7.23, "r²SCAN": 7.21, "PBEsol": 6.24, "PBEsol on the mesh": 5.72}, "principal_values_in_HSE06_MHz": [29.1, 6.86, 6.7], "axis_of_b_in_HSE06": "-0.66 0.74 -0.07"}, {"nucleus": "¹³C", "count": 1, "place_Å": "1.74 1.53 -0.13", "from_the_nearest_atom_with_the_most_spin_Å": 3.52, "neighbours": "3 Si at 1.82 to 1.83 Å and 1 Mg at 2.02 Å", "spin_on_each_atom": {"HSE06": 0.08, "DD-PBE0": 0.099, "r²SCAN": 0.125, "PBEsol": 0.105, "PBEsol on the mesh": 0.149}, "spin_in_its_sphere_in_HSE06": {"s": 0.003, "p": 0.046}, "isotropic_a_MHz": {"r²SCAN": 16.7, "PBEsol": 6.22, "PBEsol on the mesh": 9.91}, "core's_part_of_a_in_HSE06_MHz": -9.38, "axial_b_MHz": {"PBEsol": 10.4, "PBEsol on the mesh": 14.5}, "principal_values_in_HSE06_MHz": [24.8, -0.16, -0.01], "axis_of_b_in_HSE06": "0.92 0.33 -0.21"}], "agreement_between_methods": {"about": "Each is against HSE06. The overlap is 1 − Σ|s − s′|/Σ(|s| + |s′|) over all atoms, and is 1 where their spins are the same. The counts and the mean are over the shells above that have a principal value of 5 MHz or more in HSE06, and the mean is of the changes' sizes, in the principal value whose axis lies nearest to that of HSE06's largest.", "DD-PBE0": {"overlap_of_the_atoms'_spins": 0.94, "shells_with_the_same_sign_of_a": "7 of 7", "same_strongest_shell": true, "mean_change_in_the_largest_principal_value_percent": 13}, "r²SCAN": {"overlap_of_the_atoms'_spins": 0.83, "shells_with_the_same_sign_of_a": "7 of 7", "same_strongest_shell": true, "mean_change_in_the_largest_principal_value_percent": 18}, "PBEsol": {"overlap_of_the_atoms'_spins": 0.78, "shells_with_the_same_sign_of_a": "7 of 7", "same_strongest_shell": true, "mean_change_in_the_largest_principal_value_percent": 35}}, "host_crystal": {"space_group": "P6_3mc", "primitive_cell_Å": ["3.0779 0.0000 0.0000", "-1.5390 2.6655 0.0000", "0.0000 0.0000 10.0772"], "supercell_matrix": [[0, 4, 0], [2, -1, -1], [-5, -2, 0]], "nearest_image_Å": 12.3}, "run_times": ["a rough start in PBEsol or PBEsol+U, an HSE06 relaxation, and the couplings in HSE06 and then in the three other methods, and in PBEsol on a mesh, in VASP (161 atoms): 4,699 s on 16 vCPUs (AMD EPYC).", "a rough start in PBEsol or PBEsol+U and an HSE06 relaxation of the other state, in VASP (161 atoms): 3,239 s on 16 vCPUs (AMD EPYC)."]}